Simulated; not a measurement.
{"formula": "NaC4N3", "space_group": "P-1", "property": "phonon spectrum", "method": {"name": "harmonic phonons by finite displacements in r²SCAN", "program": "The DFT code for the forces and phonopy 4.13 for the dynamical matrices, with our own scripts for the force constants, their interpolation and the sums", "known_error": "In our tests of r²SCAN on insulators without moments, the highest optical frequency at Γ, without any longitudinal shift, was typically 1.3% from the measured one (91 crystals) and the entropy at 298 K 1.2% (62), with nine in ten within about 6 and 4%, but one soft polar mode was 30% too low. Those tests had phonopy's usual interpolation, and not this one, which hasn't been tested against measurement. It's least sure for the softest sound waves, which it can make too stiff or too soft, and so for the displacements, above all in layers, chains or molecules."}, "notes": ["The force constants are from frozen waves at 8 distinct wavevectors, on a superlattice that is at least 7 Å across. One further wave was calculated apart, and the interpolation doesn't use it.", "The LO–TO splitting is from Born charges and ε∞ found by perturbation theory with r²SCAN.", "The optical frequencies at Γ are without the shift of the longitudinal modes.", "The sums over the modes are given whether or not the crystal survives to each temperature, and leave out anharmonicity and thermal expansion.", "An instability between the calculated wavevectors could be missed, as could a weak one to a uniform strain.", "The Debye temperature is that of a Debye spectrum with the same mean frequency, and can lie far from the usual one, which rests on the sound waves.", "Wavevectors q are in the reciprocal axes of the conventional cell.", "The remaining notes are on the crystal's structure and ground state.", "The gap in r²SCAN is typically 20 to 30% too narrow, by our tests."], "caution": "Some of these results are doubtful; see the notes after them.", "values": {"has_imaginary_modes": null, "highest_frequency_cm-1": 2305, "optical_frequencies_at_gamma_cm-1": [50, 56, 61, 69, 76, 101, 114, 125, 127, 150, 158, 162, 177, 194, 200, 205, 208, 212, 220, 222, 236, 416, 417, 480, 482, 500, 501, 585, 585, 628, 628, 636, 638, 682, 684, 1268, 1268, 1282, 1282, 2220, 2225, 2252, 2253, 2303, 2303], "highest_longitudinal_frequency_at_gamma_cm-1": 2305, "frequencies_at_zone_boundary_cm-1": {"q = (0, 0, 1/2)": [19, 35, 40, 45, 64, 76, 79, 83, 121, 125, 128, 130, 150, 155, 159, 159, 187, 191, 203, 208, 209, 212, 236, 265, 416, 417, 481, 482, 500, 501, 585, 585, 628, 629, 636, 638, 683, 684, 1268, 1269, 1282, 1282, 2220, 2226, 2254, 2269, 2303, 2304], "q = (0, 1/2, 1/2)": [27, 54, 55, 65, 71, 74, 92, 101, 103, 114, 124, 144, 151, 152, 158, 177, 177, 182, 200, 202, 223, 231, 237, 248, 416, 418, 481, 482, 500, 501, 585, 585, 628, 629, 636, 638, 683, 683, 1268, 1269, 1282, 1283, 2219, 2237, 2258, 2260, 2303, 2303], "q = (0, 1/2, 0)": [33, 43, 52, 61, 69, 69, 84, 87, 103, 103, 121, 138, 151, 160, 176, 177, 185, 190, 197, 204, 211, 226, 234, 253, 416, 419, 481, 482, 500, 501, 586, 586, 628, 629, 637, 638, 682, 682, 1268, 1269, 1282, 1283, 2227, 2241, 2251, 2258, 2303, 2303], "q = (1/2, 0, 0)": [59, 65, 66, 78, 98, 99, 109, 110, 116, 123, 136, 144, 169, 173, 184, 184, 188, 191, 211, 212, 216, 222, 231, 238, 416, 416, 487, 488, 506, 507, 599, 600, 627, 628, 636, 637, 682, 683, 1267, 1267, 1281, 1281, 2207, 2210, 2240, 2240, 2298, 2299], "q = (1/2, 0, 1/2)": [60, 68, 93, 93, 98, 99, 112, 114, 123, 132, 139, 145, 157, 168, 171, 180, 185, 187, 205, 209, 217, 226, 233, 238, 416, 417, 487, 490, 507, 507, 599, 599, 627, 628, 636, 636, 683, 683, 1267, 1267, 1281, 1281, 2207, 2210, 2240, 2240, 2298, 2299], "q = (1/2, 1/2, 0)": [60, 61, 65, 66, 84, 92, 112, 117, 124, 125, 142, 154, 167, 172, 181, 182, 194, 198, 207, 210, 216, 219, 222, 232, 416, 418, 486, 489, 507, 508, 599, 599, 628, 628, 636, 636, 680, 682, 1267, 1267, 1281, 1281, 2210, 2212, 2239, 2240, 2298, 2299], "q = (1/2, 1/2, 1/2)": [71, 71, 84, 92, 94, 98, 101, 109, 137, 137, 144, 152, 161, 166, 176, 176, 181, 187, 200, 203, 221, 222, 232, 232, 416, 418, 487, 488, 507, 508, 599, 599, 628, 628, 636, 636, 682, 682, 1267, 1267, 1281, 1281, 2211, 2212, 2240, 2240, 2298, 2298]}, "dispersion_cm-1": {"(ζ, 0, 0)": {"ζ = 0": [0, 0, 0, 50, 56, 61, 69, 80, 101, 114, 126, 127, 152, 158, 162, 177, 194, 200, 207, 212, 220, 222, 236, 241, 416, 417, 480, 482, 500, 501, 585, 595, 628, 628, 636, 639, 682, 684, 1268, 1269, 1282, 1282, 2220, 2226, 2252, 2253, 2303, 2303], "ζ = 1/4*": [29, 43, 64, 75, 76, 84, 90, 100, 109, 113, 127, 141, 164, 167, 174, 176, 186, 197, 208, 213, 217, 221, 228, 247, 416, 417, 484, 485, 503, 504, 592, 598, 628, 628, 636, 637, 681, 683, 1268, 1268, 1281, 1282, 2214, 2217, 2246, 2247, 2300, 2301], "ζ = 1/2": [59, 65, 66, 78, 98, 99, 109, 110, 116, 123, 136, 144, 169, 173, 184, 184, 188, 191, 211, 212, 216, 222, 231, 238, 416, 416, 487, 488, 506, 507, 599, 600, 627, 628, 636, 637, 682, 683, 1267, 1267, 1281, 1281, 2207, 2210, 2240, 2240, 2298, 2299]}, "(0, ζ, 0)": {"ζ = 0": [0, 0, 0, 50, 56, 61, 69, 76, 101, 118, 126, 127, 150, 158, 162, 177, 200, 204, 207, 211, 212, 221, 236, 249, 416, 417, 480, 482, 501, 501, 585, 586, 629, 629, 636, 639, 682, 684, 1268, 1269, 1282, 1283, 2220, 2242, 2253, 2259, 2303, 2304], "ζ = 1/4*": [20, 27, 54, 56, 62, 63, 79, 86, 93, 109, 115, 128, 163, 164, 170, 172, 187, 199, 204, 209, 210, 223, 235, 252, 416, 418, 480, 482, 501, 501, 585, 586, 628, 629, 636, 638, 682, 683, 1268, 1269, 1282, 1283, 2223, 2242, 2252, 2259, 2302, 2303], "ζ = 1/2": [33, 43, 52, 61, 69, 69, 84, 87, 103, 103, 121, 138, 151, 160, 176, 177, 185, 190, 197, 204, 211, 226, 234, 253, 416, 419, 481, 482, 500, 501, 586, 586, 628, 629, 637, 638, 682, 682, 1268, 1269, 1282, 1283, 2227, 2241, 2251, 2258, 2303, 2303]}, "(0, 0, ζ)": {"ζ = 0": [0, 0, 0, 50, 56, 61, 69, 76, 101, 116, 126, 127, 150, 158, 164, 177, 194, 200, 205, 207, 212, 220, 236, 259, 416, 417, 480, 482, 501, 501, 585, 585, 628, 628, 636, 639, 682, 684, 1268, 1269, 1282, 1282, 2220, 2225, 2253, 2270, 2303, 2305], "ζ = 1/4*": [11, 22, 43, 56, 57, 63, 70, 80, 112, 116, 127, 128, 151, 156, 161, 174, 189, 197, 203, 206, 211, 219, 235, 262, 416, 417, 481, 482, 500, 501, 585, 585, 628, 629, 636, 638, 682, 684, 1268, 1269, 1282, 1282, 2220, 2226, 2254, 2270, 2303, 2304], "ζ = 1/2": [19, 35, 40, 45, 64, 76, 79, 83, 121, 125, 128, 130, 150, 155, 159, 159, 187, 191, 203, 208, 209, 212, 236, 265, 416, 417, 481, 482, 500, 501, 585, 585, 628, 629, 636, 638, 683, 684, 1268, 1269, 1282, 1282, 2220, 2226, 2254, 2269, 2303, 2304]}}, "density_of_states": {"bin_width_cm-1": 200, "percent_of_modes": [38, 12, 17, 12, 0, 0, 8, 0, 0, 0, 0, 12]}, "mean_frequency_cm-1": 625, "mean_frequency_by_element_cm-1": {"Na": 173, "C": 810, "N": 529}, "debye_temperature_of_the_mean_frequency_K": 1199, "widest_gap_cm-1": 924, "branch_groups": [{"branches": 24, "range_cm-1": [0, 265], "kinetic_energy_percent": {"N": 48, "C": 27, "Na": 25}}, {"branches": 2, "range_cm-1": [416, 419], "kinetic_energy_percent": {"C": 76, "N": 23}}, {"branches": 2, "range_cm-1": [480, 490], "kinetic_energy_percent": {"C": 78, "N": 21}}, {"branches": 2, "range_cm-1": [500, 508], "kinetic_energy_percent": {"C": 78, "N": 22}}, {"branches": 2, "range_cm-1": [585, 600], "kinetic_energy_percent": {"C": 90}}, {"branches": 2, "range_cm-1": [627, 629], "kinetic_energy_percent": {"C": 84, "N": 16}}, {"branches": 2, "range_cm-1": [636, 639], "kinetic_energy_percent": {"C": 84, "N": 16}}, {"branches": 2, "range_cm-1": [680, 684], "kinetic_energy_percent": {"N": 63, "C": 37}}, {"branches": 2, "range_cm-1": [1267, 1269], "kinetic_energy_percent": {"C": 81, "N": 19}}, {"branches": 2, "range_cm-1": [1281, 1283], "kinetic_energy_percent": {"C": 80, "N": 20}}, {"branches": 4, "range_cm-1": [2207, 2270], "kinetic_energy_percent": {"C": 65, "N": 35}}, {"branches": 2, "range_cm-1": [2298, 2305], "kinetic_energy_percent": {"C": 64, "N": 36}}], "zero_point_energy_meV_per_atom": 116.3, "vibrational_free_energy_meV_per_atom": {"50 K": 116, "100 K": 113, "200 K": 102, "298 K": 84, "600 K": -2, "1000 K": -164}, "vibrational_entropy_J_per_K_mol_atoms": {"50 K": 2.4, "100 K": 6.9, "200 K": 14.7, "298 K": 20.6, "600 K": 33.3, "1000 K": 44.1}, "isochoric_heat_capacity_J_per_K_mol_atoms": {"50 K": 4.4, "100 K": 8.9, "200 K": 13.5, "298 K": 16.2, "600 K": 20.0, "1000 K": 22.3}, "isochoric_specific_heat_at_298_K_J_per_g_K": 1.14, "mean_on_site_force_constant_N_per_m": {"Na": 45, "C": 834, "N": 629}, "rms_displacement_along_one_axis_at_298_K_Å": null, "rms_displacement_along_one_axis_at_0_K_Å": null, "rms_displacement_by_axis_at_298_K_Å": null}, "structure": {"cell": {"a": 3.693, "b": 7.672, "c": 9.248, "alpha": 73.89, "beta": 90, "gamma": 80.22}, "sites": [["Na", "2i", 0.1792, 0.1517, 0.3409], ["C", "2i", 0.2345, 0.2299, 0.9494], ["C", "2i", 0.2516, 0.1825, 0.7003], ["C", "2i", 0.2871, 0.2926, 0.7945], ["C", "2i", 0.3585, 0.4706, 0.7334], ["N", "2i", 0.1901, 0.182, 0.0774], ["N", "2i", 0.2235, 0.0913, 0.6206], ["N", "2i", 0.4161, 0.6196, 0.684]], "relaxed_in": "r²SCAN", "starting_structure": "a calculated one from the Materials Project"}, "ground_state": {"method": "r²SCAN", "program": "dft", "energy_above_hull_meV_per_atom": 304, "magnetic_order": "none"}, "notes_on_the_results": {"notes": ["For the interpolation, each force constant, apart from the dipoles' part, which is summed by Ewald's method, is shared among its pair's periodic images, with weights that fall as the seventh power of their distance, and the shares are then adjusted to meet Born and Huang's conditions of rotational invariance and zero stress. That leaves the modes at the superlattice's own wavevectors as they were calculated.", "Calculated apart, the lowest mode is 18 cm⁻¹ at q = (1/6, 0, 0), where the interpolation gives 18.", "The mode of 19 cm⁻¹ at q = (0, 0, 1/2) is within the calculation's noise of zero, and so might be imaginary.", "The zone's boundary is listed only where a wave doubles the cell. The softest mode there has 44% of its kinetic energy on N, 30% on Na and 26% on C, and moves the atoms mostly along a.", "A mode at Γ or on the zone's boundary is too soft, beside the calculation's noise, to be sure of its frequency or that it's real, so the displacements are unsettled and may be far off, and the sums at 50 to 200 K are less sure than the rest.", "The dispersion's lines are in the reciprocal axes of the conventional cell, and run from Γ up to the wave that doubles the primitive cell. A point with * is interpolated, which is least sure for the lowest branches, and can make a real mode imaginary, or an imaginary one real. At ζ = 0 the longitudinal modes have their shift for that direction. On a superlattice under 10 Å across, a low mode with * can be off by half or more, as one was in our test of HfVGe."]}, "run_times": {"this_property": ["r²SCAN single point, 50 runs (16 atoms): from 14 s to 37 s (both of those: 48 k-points) on 4 vCPUs (Intel Xeon), summing to 19 min.", "r²SCAN single point, 192 runs: from 5 s (32 atoms, 24 k-points) to 77 s (96 atoms, 9 k-points) on 16 vCPUs, summing to 46 min.", "r²SCAN DFPT permittivity and Born charges with their ground state (16 atoms, 36 k-points, further k-points of its own for the field's response): 16 s on 16 vCPUs (Intel Xeon).", "phonopy, phonon spectrum and thermal properties from given force constants (16 atoms): 8 s on 4 vCPUs (AMD EPYC).", "phonopy, phonon spectrum and thermal properties from given force constants (16 atoms): 40 s on 1 vCPU (Intel Xeon).", "phonopy, phonon density of states from given force constants (16 atoms): 14 s on 1 vCPU (Intel Xeon).", "phonopy, phonon dispersion from given force constants (16 atoms): 1 s on 1 vCPU (Intel Xeon).", "Together these used 14 vCPU-hours."]}}